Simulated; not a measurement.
{"formula": "RbSb2", "space_group": "C2/m", "property": "point defect", "of": {"defect": "Te on Sb's site", "site": ["Sb", "4i", 0.4331, 0, 0.1847]}, "method": {"name": "HSE06 supercell at one k-point, with the atoms held where r²SCAN+rVV10 left them after a search in PBEsol, and corrected for its size", "program": "VASP 6.6.1, with our DFT code for the band gap and the permittivities, and pydefect 0.10.1 for the correction"}, "notes": ["Charges from +1 to −1 were calculated, in a supercell of 48 atoms whose images lie 12.0 Å apart. There, at one mean-value k-point, away from Γ, VASP relaxed twelve defect structures with PBEsol, and then, with r²SCAN+rVV10, the best at each charge that the defect held. A relaxation stops, often at its first step in the second functional, once it is predicted to gain under 4 meV more in the first or 8 meV in the second, and that gain is counted. One that runs out of steps may have up to 50 meV left. The size correction (after Kumagai and Oba) uses a static permittivity of 7.3 to 12.7 by axis. Of two sites it is on the one that is lowest at a charge of +1, by 0.65 eV in PBEsol. Its other charges were started only there, and on another site its levels may differ.", "Only the nearest neighbours are listed, so longer bonds may be left out.", "The remaining notes are on the crystal's structure and ground state.", "Without spin–orbit coupling, a narrow gap in r²SCAN+rVV10 of a compound of Sb, Te, Hg or Tl can be too wide as well as too narrow."], "caution": "Some of these results are doubtful; see the notes after them.", "values": {"host_band_gap_eV": 0.88, "stable_charges": [1, 0, -1], "transition_levels": [{"charges": "+1/0", "above_valence_band_eV": 0.41, "below_conduction_band_eV": 0.47}, {"charges": "0/-1", "above_valence_band_eV": 0.5, "below_conduction_band_eV": 0.38}]}, "structure": {"cell": {"a": 13.911, "b": 4.166, "c": 8.592, "beta": 105.25}, "sites": [["Rb", "4i", 0.1637, 0, 0.1993], ["Sb", "4i", 0.0968, 0, 0.6093], ["Sb", "4i", 0.4331, 0, 0.1847]], "relaxed_in": "r²SCAN+rVV10", "starting_structure": "a calculated one from the Materials Project"}, "ground_state": {"method": "r²SCAN+rVV10", "program": "our DFT code", "energy_above_hull_meV_per_atom": 0, "magnetic_order": "none"}, "notes_on_the_results": {"notes": ["VASP then ran HSE06 on three of the defect's structures and on the perfect cell, with the atoms held. Those are the states that were stable in r²SCAN or might become so, and the hybrid hasn't tested any other charge. The valence-band top is the perfect cell's highest level, moved by r²SCAN's step from its k-point to the true top, and the gap of 0.9 eV is HSE06's by our DFT code. These values leave out spin–orbit coupling, which narrows the ground state's gap by 0.05 eV.", "As the Fermi level rises through the gap, the defect's charge goes from +1 to 0, then −1. (+1/0) lies 0.41 eV above the valence-band top and 0.47 eV below the conduction-band bottom. (0/−1) lies 0.50 eV above the valence-band top and 0.38 eV below the conduction-band bottom.", "Counting from the valence-band top, the study from r²SCAN+rVV10's energies, in the same gap, has (+1/0) at 0.28 eV; (0/−1) at 0.45 eV.", "At a charge of +1, it has 2 Sb at 2.90 Å, where Sb had 2 Sb at 2.83 Å. At a charge of 0, with one unpaired electron and 74% of the atoms' spin on one Sb and one Te, it has 2 Sb at 2.83 to 3.42 Å, where Sb had 2 Sb at 2.83 Å, and lies 0.4 Å off the site. At a charge of −1, it has 2 Sb at 2.83 to 3.42 Å, where Sb had 2 Sb at 2.83 Å (of which 1 Sb is now 4.11 Å away), and lies 0.9 Å off the site.", "The charge 0 is stable by only 0.05 eV, which is within this method's error, so it may not be stable at all."], "on_the_method": {"known_error": "Twenty donors' levels were 0.13 eV from measured ones on average, but the eight deeper than 0.1 eV were 0.3 off and the worst 1.2."}}, "run_times": {"this_property": ["Our DFT code, r²SCAN single point, 2 runs (6 atoms): 6 s (36 k-points) and 29 s (200 k-points) on 4 vCPUs.", "Our DFT code, r²SCAN single point with band energies (6 atoms, 120 k-points, bands at 168 k-points): 10 s on 16 vCPUs (AMD EPYC).", "Our DFT code, r²SCAN single point with band energies (6 atoms, 120 k-points, bands at 35 k-points): 13 s on 4 vCPUs (AMD EPYC).", "Our DFT code, HSE06 single point with band energies (6 atoms, 80 k-points, bands at 4 k-points): 2.6 min on 16 vCPUs (AMD EPYC).", "Our DFT code, r²SCAN single point with band energies (6 atoms, 96 k-points, bands at 4 k-points): 10 s on 4 vCPUs (AMD EPYC).", "Our DFT code, r²SCAN DFPT Γ-point phonons, permittivity and Born charges with their ground state (6 atoms, 120 k-points, 605-point k-mesh for the density and further k-points of its own for the field's response): 52 s on 16 vCPUs (AMD EPYC).", "pydefect, finite-size charge corrections, 13 runs: 2 to 3 s each on 4 vCPUs (AMD EPYC), summing to 27 s.", "Its runs, timed or not, include those on the perfect crystal, and the semilocal search for the defect's structures."]}}